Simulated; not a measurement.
{"title": "Selective deposition: a molecule's loss from a full layer of BuSH [butanethiol] on bare TiN(100), by H₂O [water]", "notation": "A star marks what is bound to the surface. Where an atom or a bond is called the face's, it may be the layer's.", "scope": "Only a few sorts of loss were searched, and “the by-product” is whatever leaves the layer. The co-reactant has to react within the layer. Any that splits elsewhere on the metal and diffuses in is left out. No other isomer of what leaves was searched.", "series": [{"series": "Selective deposition: a molecule's loss from a layer of BuSH [butanethiol] on each surface, by H₂O [water]", "what_changes": "the surface"}, {"series": "Selective deposition: a molecule's loss from a layer of each inhibitor on bare TiN(100), by H₂O [water]", "what_changes": "the inhibitor"}, {"series": "Selective deposition: a molecule's loss from a layer of BuSH [butanethiol] on bare TiN(100), by each co-reactant", "what_changes": "the co-reactant"}], "method": {"slab": "The slab was cut from the bulk crystal, with 4 atomic layers. The lowest 2 are held at the bulk's places. Its pattern was then repeated in a wider cell. It carries a layer of C₄H₉S from BuSH, held by S–Ti bonds (BuSH → C₄H₉S* + ½ H₂), with 10 in the cell, or 5.6 per nm². Learned potentials proposed that packing, and it's full by our own criterion. For each sort of loss up to three molecules were tried, from the half that the potential finds better held (or the nearest pairs, for a disulfide), and the easiest is given. A weaker one may go sooner, and the last ones later. For this record DFT relaxed all but the 80 held atoms of the slab's 300 (Ti₈₀C₄₀H₉₀N₈₀S₁₀), in a periodic cell of 13.36 by 13.36 Å at 90° (1.78 nm²) that is 30 Å high.", "dft": "Plane-wave PAW DFT, with a cutoff of 540 eV (around which the plane waves fade out), a 2×2 mesh of k-points shifted from Γ by 0.5 and 0.5 of a step, Gaussian smearing of 0.2 eV and a dipole correction. Each gas is one molecule in a box, at the same cutoff. Structures were converged on r²SCAN+rVV10's own forces, to 0.03 eV/Å unless a doubt says otherwise, by our optimiser, in which a learned potential only chooses the next point. Each energy is then a single point with a search for lower electronic states, magnetic ones included. The values in optB88-vdW, rev-vdW-DF2 and RPBE are such single points on r²SCAN+rVV10's structures, and not those methods' own minima or saddles. RPBE has no dispersion term, so can put a state that dispersion binds, as it does a large adsorbed molecule, far too high.", "search_for_poses": "The bound state is the lowest unreacted one that the searches for reactions met, so only places near the reacting sites were tried.", "search_for_reactions": "The sorts of reaction were chosen by rule, from the molecule's groups and the face's sites. Each was searched with the potential PET-MAD (PET-MAD-S 1.6, learned from r²SCAN without spin), with D3(BJ) added, from many docked starts at a few sites of each kind, by climbing from half-made bonds and by driving them. DFT followed the likeliest paths of the likeliest sorts, going by their tops and by how firmly their products are held. A product is its own path's, and a lower one may lie at another site. A saddle has a negative curvature in DFT, and was followed down on both sides. No barrier was searched for between the gas, the bound state and a path's own start. A lower path, or another reaction altogether, may exist.", "warnings": "The optimiser's points go through the program's interface for dynamics, which can warn of a trajectory's energy whenever the search jumps to an unrelated structure. A real change of electronic state at a given structure shows against its single point, and is then listed as a doubt.", "states": "All of these are r²SCAN+rVV10's, unless a key names another method. An atom's number is its place in the cell, and a bonded neighbour is any atom within about 1.3 times the sum of the covalent radii, which at a saddle can be a mere contact. Energies count from the surface before the step, with any arriving gas far away. An imaginary wavenumber is from DFT's curvature along a direction that the optimiser's model gave, so its size is a lower limit. Where a molecule has no bound empty level, its LUMO is a state of its box. A d band's centre is taken from 10 eV below the Fermi level to 5 eV above. The dipole is the whole cell's, and is positive where its positive end is on top. Lists of vibrations hold the other atoms still, and so can give a smaller imaginary one. Positions are those of the molecule and the atoms that hold it, with the vacuum along +z."}, "known_errors": ["This method's transition states missed our check against measurements: r²SCAN+rVV10 put 18 of 19, mostly of small molecules on silicon and metals, lower against the gas than experiments do, and was off by 0.38 eV on average (76% of their mean size, or 3.7 decades in a rate at 250 °C), and rev-vdW-DF2 by 0.30 eV (59%). A second check judged r²SCAN+rVV10's mean errors by pass marks that we fixed beforehand. Its measurements are mostly of small molecules, and its desorptions mostly of weakly bound ones, near 200 K. The 55 free-energy barriers to desorption from metals were 22% off, mostly too high, which passes, but is no better than guessing one value for all (rev-vdW-DF2 was 30% off, mostly too low, and misses). Without Au and Ag r²SCAN+rVV10's error is 32%, which would miss. The 31 on bare oxides and graphite were 18% off, which passes (rev-vdW-DF2 was 29% off, and misses). The 20 prefactors of desorption were 1.5 decades off, mostly too high, which only just passes, but is no better than guessing one value for all. The 16 free-energy barriers to a first reaction on metals were 26% off, mostly too low, which misses (rev-vdW-DF2 was 26% off, mostly too low, and misses). The 14 free-energy barriers to a layer's decomposition on metals were 51% off, mostly too high, which misses, and is no better than guessing one value for all (rev-vdW-DF2 was 50% off, and misses). The worst was four times too high, in a perfect layer that left its fragments no free site, and 3 more layers gave no value. The 10 chances that a precursor reacts at a collision were 4.2 decades off, too high in 8, which misses, and is no better than guessing one value for all (rev-vdW-DF2 was 4.0 decades off, too high in 8, and misses). About half of those references are our estimates from the dose that saturates a face, whereas the calculation is for its best site. The 12 chances that H₂ or CH₄ reacts at a collision with a metal were 1.6 decades off, too high in 12, which passes (rev-vdW-DF2 was 1.0 decades off, too high in 10, and passes). The 43 full layers' densities were 27% off, which misses. On metals the outcome was right for 42 of 43 molecules that react on heating, and 18 of 27 that leave whole, which misses. Another 5 of its slowest cases hadn't ended. No rate was checked for a precursor of Mo, Ru or Hf, on a native oxide, or for any precursor on a layer.", "Outside the rates, energies are electronic ones, extrapolated to no smearing, with no zero-point, thermal or entropy terms and no spin–orbit coupling. They hold for this slab and coverage, and the slab's size wasn't varied for this case.", "The layer is one small, perfect patch, and its neighbours' rearranging adds noise to every energy. A molecule beside a gap, a step or an earlier loss may go much sooner. One that has made further bonds to the face or to its neighbours, which this layer leaves out, may go much later.", "These are calculated steps on ideal slabs, and no forecast of whether or where a film grows, even where the methods agree. A rule that we built on such steps called 22 of 50 published cases of selective deposition rightly (44%), where always saying “no selectivity” gets 25."], "doubts": ["Some of these results are doubtful; see the notes after them."], "binding": {"value": {"quantity": "adsorption energy, which is negative where it binds. With its sign turned it's the barrier to desorption, if none lies in the way of adsorption", "eV": {"r²SCAN+rVV10": -0.62, "optB88-vdW": -0.47, "rev-vdW-DF2": -0.4, "RPBE": 0.15}, "agreement": "The slab's 3 methods with dispersion agree on the sign, and span 0.22 eV, or 35% of r²SCAN+rVV10's value. RPBE, without dispersion, has the opposite sign to r²SCAN+rVV10."}, "held_by": "1 bond between its O and the face's Ti and 2 hydrogen bonds between its H and the face's S", "shortest_distances_Å": {"its O to the face's Ti": 2.04, "its H to the face's S": 1.89}, "its_most_stretched_bond": "O–H, by 7%", "states": {"the surface alone": {"bonded_neighbours_Å": {"Ti127": "N145 2.08, N144 2.09, N107 2.10, N150 2.14, N149 2.15, S193 2.63", "S193": "C192 1.82, Ti132 2.58, Ti127 2.63"}, "bader_charges_e": {"Ti127": 1.91, "S193": -0.53}, "work_function_eV": 3.75, "d_band_centres_from_the_fermi_level_eV": {"Ti127": 0.55}, "dipole_e_Å": -1.14}, "the free molecule": {"bonded_neighbours_Å": {"O301": "H302 0.96, H303 0.96", "H302": "O301 0.96"}, "bader_charges_e": {"O301": -1.13, "H302": 0.57}, "homo_lumo_gap_eV": {"r²SCAN+rVV10": 7.22}}, "the bound molecule": {"bonded_neighbours_Å": {"Ti127": "O301 2.04, N145 2.07, N107 2.08, N144 2.08, N150 2.13, N149 2.15", "S193": "C192 1.83, Ti132 2.49", "O301": "H303 0.99, H302 1.02, Ti127 2.04", "H302": "O301 1.02"}, "bader_charges_e": {"Ti127": 1.97, "S193": -0.56, "O301": -1.24, "H302": 0.57, "sum over the atoms from the gas": -0.07}, "work_function_eV": 3.75, "dipole_e_Å": -1.17}}, "vibrations": {"method": "r²SCAN+rVV10, harmonic, with imaginary wavenumbers written as negative", "moving_atoms": "H2O", "zero_point_energy_less_the_reactants_eV": 0.08, "wavenumbers_per_cm": [3267, 2570, 1541, 919, 765, 626, 430, 290, 238]}, "positions_Å": "N107 9.35 14.69 10.23; Ti127 9.35 14.72 12.31; Ti132 10.67 12.03 12.47; N144 7.38 15.40 12.25; N145 9.96 16.70 12.25; N149 8.67 12.68 12.36; N150 11.36 14.05 12.35; C192 9.43 12.14 16.01; S193 10.88 12.41 14.91; O301 9.29 14.76 14.35; H302 9.93 14.02 14.65; H303 8.39 14.61 14.72"}, "reactions": [{"sort": "the group's replacement by the co-reactant", "equation": "C₄H₉S* + H₂O → BuSH + OH*", "reacting_bonds": {"where_the_path's_search_began": "at a Ti atom bonded to five N and one S, for the first molecule that was tried", "bonds_to_form": ["H302–S193"], "bonds_to_break": ["O301–H302"], "pairs_that_the_search_drew_together": ["O301–Ti127"], "bonds_free_to_break_or_stay": ["S193–Ti127", "S193–Ti132"]}, "outcome": "One saddle was found on the path.", "values": [{"quantity": "barrier, from the bound molecule to the highest saddle", "eV": {"r²SCAN+rVV10": 0.15, "optB88-vdW": 0.11, "rev-vdW-DF2": 0.12, "RPBE": 0.09}, "agreement": "The slab's 3 methods with dispersion span 0.04 eV, or 27% of r²SCAN+rVV10's value."}, {"quantity": "energy of the highest saddle, from the reactants apart", "eV": {"r²SCAN+rVV10": -0.46, "optB88-vdW": -0.36, "rev-vdW-DF2": -0.28, "RPBE": 0.24}, "agreement": "The slab's 3 methods with dispersion agree on the sign, and span 0.18 eV, or 39% of r²SCAN+rVV10's value. RPBE, without dispersion, has the opposite sign to r²SCAN+rVV10."}, {"quantity": "reaction energy with all the products on the surface, from the reactants apart", "eV": {"r²SCAN+rVV10": -0.51, "optB88-vdW": -0.41, "rev-vdW-DF2": -0.3, "RPBE": 0.26}, "agreement": "The slab's 3 methods with dispersion agree on the sign, and span 0.21 eV, or 41% of r²SCAN+rVV10's value. RPBE, without dispersion, has the opposite sign to r²SCAN+rVV10."}, {"quantity": "reaction energy with the by-product in the gas, from the reactants apart", "eV": {"r²SCAN+rVV10": 0.36, "optB88-vdW": 0.53, "rev-vdW-DF2": 0.4, "RPBE": -1.06}, "agreement": "The slab's 3 methods with dispersion agree on the sign, and span 0.17 eV, or 47% of r²SCAN+rVV10's value. RPBE, without dispersion, has the opposite sign to r²SCAN+rVV10."}, {"quantity": "desorption energy of the by-product, which includes the surface's relaxation afterwards, with no barrier searched for", "eV": {"r²SCAN+rVV10": 0.87, "optB88-vdW": 0.94, "rev-vdW-DF2": 0.7, "RPBE": -1.32}, "agreement": "The slab's 3 methods with dispersion agree on the sign, and span 0.24 eV, or 28% of r²SCAN+rVV10's value. RPBE, without dispersion, has the opposite sign to r²SCAN+rVV10."}], "states": [{"state": "the path's start", "is": "a minimum", "energy_eV": -0.62, "lengths_Å": {"H302–S193": 1.89, "O301–H302": 1.02, "O301–Ti127": 2.04, "S193–Ti127": 3.81, "S193–Ti132": 2.49}, "bonded_neighbours_Å": {"Ti127": "O301 2.04, N145 2.07, N107 2.08, N144 2.08, N150 2.13, N149 2.15", "Ti132": "N155 2.09, N149 2.11, N156 2.11, N150 2.14, N112 2.20, S193 2.49", "S193": "C192 1.83, Ti132 2.49", "O301": "H303 0.99, H302 1.02, Ti127 2.04", "H302": "O301 1.02"}, "bader_charges_e": {"Ti127": 1.97, "Ti132": 1.93, "S193": -0.56, "O301": -1.24, "H302": 0.57, "sum over the atoms from the gas": -0.07}, "work_function_eV": 3.75, "dipole_e_Å": -1.17}, {"state": "the saddle", "is": "a saddle", "energy_eV": -0.46, "lengths_Å": {"H302–S193": 1.44, "O301–H302": 1.44, "O301–Ti127": 1.89, "S193–Ti127": 3.71, "S193–Ti132": 2.65}, "angles_deg": {"O301–H302–S193": 163, "Ti127–S193–H302": 33, "Ti132–S193–H302": 86}, "imaginary_wavenumber_per_cm": 150, "bonded_neighbours_Å": {"Ti127": "O301 1.89, N145 2.07, N144 2.08, N150 2.14, N149 2.17, N107 2.18", "Ti132": "N155 2.09, N156 2.11, N112 2.11, N149 2.11, N150 2.13, S193 2.65", "S193": "H302 1.44, C192 1.83, Ti132 2.65", "O301": "H303 0.98, Ti127 1.89", "H302": "S193 1.44"}, "bader_charges_e": {"Ti127": 2.03, "Ti132": 1.91, "S193": -0.36, "O301": -1.19, "H302": 0.31}, "work_function_eV": 3.7, "dipole_e_Å": -1.11}, {"state": "the path's end", "is": "a minimum", "energy_eV": -0.51, "lengths_Å": {"H302–S193": 1.35, "O301–H302": 2.18, "O301–Ti127": 1.81, "S193–Ti127": 3.77, "S193–Ti132": 2.67}, "bonded_neighbours_Å": {"Ti127": "O301 1.81, N145 2.09, N144 2.10, N150 2.13, N149 2.16, N107 2.29", "Ti132": "N112 2.09, N155 2.09, N156 2.11, N149 2.11, N150 2.12, S193 2.67", "S193": "H302 1.35, C192 1.82, Ti132 2.67", "O301": "H303 0.98, Ti127 1.81", "H302": "S193 1.35"}, "bader_charges_e": {"Ti127": 2.06, "Ti132": 1.9, "S193": -0.09, "O301": -1.17, "H302": 0.04}, "work_function_eV": 3.65, "dipole_e_Å": -1.07}, {"state": "the surface after the step", "is": "a minimum", "lengths_Å": {"O301–Ti127": 1.81}, "bonded_neighbours_Å": {"Ti127": "O301 1.81, N145 2.11, N150 2.11, N144 2.12, N149 2.14, N107 2.34", "Ti132": "N112 1.98, N156 2.07, N155 2.07, N149 2.11, N150 2.12", "O301": "H303 0.98, Ti127 1.81"}, "bader_charges_e": {"Ti127": 2.07, "Ti132": 1.89, "O301": -1.16}, "work_function_eV": 3.8, "dipole_e_Å": -1.21}, {"state": "the leaving gas", "is": "a molecule of C₄H₁₀S", "lengths_Å": {"H302–S193": 1.34}, "bonded_neighbours_Å": {"S193": "H302 1.34, C192 1.82", "H302": "S193 1.34"}, "bader_charges_e": {"S193": 0.0, "H302": -0.06}, "homo_lumo_gap_eV": {"r²SCAN+rVV10": 5.37}}], "vibrations_at_its_top": {"method": "r²SCAN+rVV10, harmonic, with imaginary wavenumbers written as negative", "moving_atoms": "C4H11OSTi", "zero_point_energy_less_the_reactants_eV": -0.02, "wavenumbers_per_cm": [3392, 3126, 3088, 3080, 3055, 3032, 3028, 3009, 3005, 2988, 1631, 1497, 1487, 1484, 1469, 1445, 1394, 1371, 1326, 1317, 1297, 1245, 1223, 1149, 1107, 1063, 1051, 1021, 918, 901, 850, 786, 748, 735, 721, 583, 515, 410, 350, 282, 266, 260, 250, 239, 215, 183, 172, 131, 117, 106, 86, 80, 42, -131]}, "positions_Å": {"the saddle": "N107 9.35 1.33 10.24; N112 10.69 -1.33 10.26; Ti127 9.34 1.38 12.42; Ti132 10.68 -1.33 12.37; N144 7.38 2.04 12.24; N145 9.96 3.34 12.24; N149 8.67 -0.68 12.35; N150 11.36 0.69 12.36; N155 10.08 -3.32 12.27; N156 12.66 -2.04 12.30; C189 8.09 0.54 19.28; C190 8.26 -0.49 18.17; C191 9.41 -0.17 17.22; C192 9.51 -1.20 16.11; S193 10.88 -0.83 14.96; H194 9.00 0.63 19.87; H195 7.86 1.52 18.87; H196 7.28 0.26 19.96; H197 7.33 -0.57 17.59; H198 8.43 -1.48 18.61; H199 9.26 0.83 16.80; H200 10.35 -0.13 17.78; H201 8.58 -1.25 15.53; H202 9.69 -2.20 16.51; O301 9.28 1.43 14.31; H302 10.25 0.42 14.68; H303 8.40 1.31 14.72", "the surface after the step": "N107 9.35 1.33 10.25; N112 10.68 -1.33 10.23; Ti127 9.37 1.33 12.59; Ti132 10.69 -1.34 12.21; N144 7.40 2.04 12.26; N145 9.95 3.32 12.27; N149 8.68 -0.69 12.33; N150 11.36 0.67 12.38; N155 10.08 -3.32 12.23; N156 12.63 -2.05 12.24; O301 9.31 1.22 14.40; H303 8.42 1.23 14.82"}}], "rates": {"about": "Rates are by transition-state theory, from each named method's energies on r²SCAN+rVV10's structures, with a value for each temperature. The spread is the range of the methods' logarithms. rev-vdW-DF2 and optB88-vdW are close kin, so their agreement shows little. Gases are ideal, with their translation, rigid rotation, symmetry number and spin. Calculated vibrations are r²SCAN+rVV10's harmonic ones, of the whole molecule and of the surface's light atoms that it engages. A small imaginary one counts as real, and any under 50 cm⁻¹ is raised to that. Every site is taken to cover 0.2 nm², to match the calculated one, to ignore its neighbours and to trap each molecule that strikes it while it's empty. Desorption follows from that by detailed balance. “At once” marks a constant over kT/h, about 10¹³ s⁻¹, where this theory fails and no spread is given. A reaction's rate is how fast an unreacted site is converted for good, if that were its only reaction. A layer's group that leaves as a molecule counts as lost only once it's in the gas. The rate includes the wait for a molecule, so it can't exceed the collisions, and methods that all reach that limit may still differ on the barrier. Tunnelling, other conformers and a weakly bound molecule's free gliding are left out, so the spread isn't the whole error. These are single steps on an ideal face, and not rates of growth.", "celsius": [150, 250, 350, 450], "gas_pressure_Pa": 10, "log10_collisions_with_a_site_per_second": [4.8, 4.7, 4.7, 4.7], "the_whole_molecule": {"vibrations": "calculated", "entropy_of_adsorption_J_per_mol_K_at_250_C_and_1_bar": -167, "desorption": {"log10_prefactor_per_second_at_250_C": 17.2, "arrhenius_activation_energy_eV_at_250_C": {"r²SCAN+rVV10": 0.57}, "log10_rate_constant_per_second": {"r²SCAN+rVV10": [10.4, 11.8, 12.6, "at once"], "rev-vdW-DF2": ["at once", "at once", "at once", "at once"], "optB88-vdW": [12.2, "at once", "at once", "at once"]}}, "log10_share_of_sites_taken_if_it_did_not_react": {"r²SCAN+rVV10": [-5.7, -7.0, -7.9, -8.6], "rev-vdW-DF2": [-8.2, -9.1, -9.7, -10.1], "optB88-vdW": [-7.4, -8.5, -9.1, -9.6], "spread": [2.5, 2.1, 1.8, 1.5]}}, "reactions": [{"equation": "C₄H₉S* + H₂O → BuSH + OH*", "vibrations": "calculated", "over_its_transition_state_from_the_bound_molecule": {"log10_prefactor_per_second_at_250_C": 13.8, "arrhenius_activation_energy_eV_at_250_C": {"r²SCAN+rVV10": 0.08}, "log10_rate_constant_per_second": {"r²SCAN+rVV10": [12.8, 13.0, 13.1, "at once"], "rev-vdW-DF2": ["at once", "at once", "at once", "at once"], "optB88-vdW": ["at once", "at once", "at once", "at once"]}}, "log10_reverse_rate_constant_per_second": {"r²SCAN+rVV10": [12.6, 12.6, 12.6, 12.6], "rev-vdW-DF2": [12.9, 12.8, 12.8, 12.8], "optB88-vdW": [12.5, 12.5, 12.5, 12.5], "spread": [0.4, 0.3, 0.3, 0.3]}, "desorption_of_its_by_product": {"log10_prefactor_per_second_at_250_C": 18.5, "arrhenius_activation_energy_eV_at_250_C": {"r²SCAN+rVV10": 0.75, "rev-vdW-DF2": 0.58, "optB88-vdW": 0.82}, "log10_rate_constant_per_second": {"r²SCAN+rVV10": [9.5, 11.2, 12.4, 13.2], "rev-vdW-DF2": [11.5, 12.9, "at once", "at once"], "optB88-vdW": [8.7, 10.6, 11.8, 12.7], "spread": [2.8, 2.3, null, null]}}, "log10_chance_that_a_colliding_molecule_reacts_before_it_leaves": {"r²SCAN+rVV10": [-0.9, -0.4, -0.3, -0.4], "rev-vdW-DF2": [-1.2, -0.9, -1.1, -1.3], "optB88-vdW": [-2.7, -1.7, -1.2, -1.0], "spread": [1.8, 1.3, 0.9, 0.9]}, "log10_rate_per_site_per_second": {"r²SCAN+rVV10": [3.9, 4.3, 4.4, 4.3], "rev-vdW-DF2": [3.6, 3.9, 3.6, 3.3], "optB88-vdW": [2.1, 3.0, 3.5, 3.6], "spread": [1.8, 1.3, 0.9, 1.0]}}]}, "notes_on_the_results": {"doubts": ["The layer is crowded, in that its weakest molecule gains up to 0.6 eV less than a lone one in r²SCAN+rVV10. Any one molecule's loss can relieve that, so a fast loss may only thin the layer.", "The face has rearranged under the bound molecule, in that 1 of its Ti–S bonds parted. The binding includes that, and no barrier to it was searched for."]}, "run_times": ["r²SCAN+rVV10 relaxation, with the learned potential PET-MAD choosing the steps, 4 runs (288 to 303 atoms): 190 to 1,004 s each on 32 vCPUs (AMD EPYC).", "r²SCAN+rVV10 single point, with a search for lower electronic states, 7 runs (288 to 303 atoms): 615 to 1,377 s each on 32 vCPUs (AMD EPYC).", "r²SCAN+rVV10 relaxation of a molecule in the DFT code, with the learned potential PET-MAD choosing the steps, 2 runs (3 to 15 atoms): 14 to 46 s each on 8 vCPUs (AMD EPYC).", "r²SCAN+rVV10 single point of a molecule in the DFT code, with a search for lower electronic states, 2 runs (3 to 15 atoms): 15 to 71 s each on 8 vCPUs (AMD EPYC).", "search for the step's paths with the learned potential PET-MAD and D3(BJ) (303 atoms): 13,583 s on 32 vCPUs (AMD EPYC).", "r²SCAN+rVV10 search for saddles and their ends in the DFT code, with the learned potential PET-MAD choosing the steps (303 atoms): 2,865 s on 32 vCPUs (AMD EPYC).", "anneals by molecular dynamics, and relaxations with a learned potential, and not DFT (288 atoms): 61 s on one shared H100.", "rev-vdW-DF2 single point of a molecule in the DFT code, with a search for lower electronic states, 2 runs (3 to 15 atoms): 9 to 39 s each on 8 vCPUs (AMD EPYC, Intel Xeon).", "optB88-vdW single point of a molecule in the DFT code, with a search for lower electronic states, 2 runs (3 to 15 atoms): 16 s each on 8 vCPUs (AMD EPYC).", "RPBE single point of a molecule in the DFT code, with a search for lower electronic states, 2 runs (3 to 15 atoms): 6 to 10 s each on 8 vCPUs (AMD EPYC).", "rev-vdW-DF2 single point, with a search for lower electronic states (300 atoms): 208 s on 32 vCPUs (AMD EPYC).", "optB88-vdW single point, with a search for lower electronic states (300 atoms): 210 s on 32 vCPUs (AMD EPYC).", "RPBE single point, with a search for lower electronic states (300 atoms): 432 s on 32 vCPUs (Intel Xeon).", "rev-vdW-DF2 single points on 4 structures in the DFT code, with a search for lower electronic states (303 atoms): 2,217 s on 32 vCPUs (AMD EPYC).", "optB88-vdW single points on 4 structures in the DFT code, with a search for lower electronic states (303 atoms): 1,193 s on 32 vCPUs (AMD EPYC).", "RPBE single points on 4 structures in the DFT code, with a search for lower electronic states (303 atoms): 1,174 s on 32 vCPUs (AMD EPYC).", "r²SCAN+rVV10 force constants by finite differences in the DFT code, 9 runs (288 to 303 atoms): 813 to 7,079 s each on 32 vCPUs (AMD EPYC, Intel Xeon).", "r²SCAN+rVV10 force constants by finite differences in the DFT code, 2 runs (3 to 15 atoms): 57 to 439 s each on 8 vCPUs (AMD EPYC)."]}